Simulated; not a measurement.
{"formula": "Ca4HfN4", "space_group": "P-1", "property": "surface energy and band edges", "of": {"face": "(2 -2 1)", "termination": "CaN (out of Ca4HfN4), with Ca3HfN3 (out of Ca4HfN4) at 1.66 Å and Ca4HfN4 at 3.35 Å beneath it as cut"}, "method": {"name": "r²SCAN on a slab, with HSE06 for the band edges that are marked so", "program": "dft", "known_error": "In our tests on ten faces, ionisation energies were on average 0.4 eV off in HSE06 and 0.8 in r²SCAN, and up to 1.1 and 1.7 too low (MgO), and seven faces' affinities 0.3 and 0.4 eV off on average, and up to 0.9 and 1.2; the surface energy is untested."}, "notes": ["The band edges are the crystal's own, and leave out the face's states in the gap.", "The cut isn't flat, but goes round some atoms.", "The cut breaks 19.3 Ca–N (2.44 to 2.62 Å) bonds per nm², for the two new faces together.", "The slab is bare and stoichiometric. A learned potential (PET-OMat) chose its cut and starting positions, from which r²SCAN relaxed it, with its middle held. A reconstruction may have been missed.", "The values leave out spin–orbit coupling.", "The remaining notes are on the crystal's structure and ground state.", "The gap in r²SCAN is typically 20 to 30% too narrow, by our tests."], "caution": "Some of these results are doubtful; see the notes after them.", "values": {"surface_energy_J_per_m2": 1.55, "ionisation_energy_eV": 3.05, "electron_affinity_eV": 1.42, "ionisation_energy_hse06_eV": 3.4, "electron_affinity_hse06_eV": 1.25, "gap_at_face_eV": 0.12, "filled_surface_states_above_valence_top_eV": 0.31, "empty_surface_states_below_conduction_bottom_eV": 1.19, "tensile_surface_stress_averaged_over_directions_N_per_m": -0.3, "outer_atoms_move_out_from_slab_middle_A": {"Ca": {"least": -0.39, "greatest": -0.08}, "N": {"least": -0.43, "greatest": -0.23}}}, "structure": {"cell": {"a": 6.095, "b": 6.099, "c": 9.253, "alpha": 84.8, "beta": 70.78, "gamma": 68.45}, "sites": [["Ca", "2i", 0.0407, 0.2462, 0.4032], ["Ca", "2i", 0.2639, 0.2444, 0.9924], ["Ca", "2i", 0.3099, 0.7311, 0.8075], ["Ca", "2i", 0.4505, 0.2635, 0.5738], ["Hf", "2i", 0.1062, 0.7192, 0.2367], ["N", "2i", 0.0741, 0.4878, 0.802], ["N", "2i", 0.1848, 0.0155, 0.6159], ["N", "2i", 0.3029, 0.5141, 0.3779], ["N", "2i", 0.3061, 0.8459, 0.0477]], "relaxed_in": "r²SCAN", "starting_structure": "a calculated one from the Materials Project", "slab": {"atoms": 162, "thickness_A": 15.4, "surface_cell": {"a": 10.08, "b": 17.47, "gamma": 91.1}}}, "ground_state": {"method": "r²SCAN", "program": "dft", "energy_above_hull_meV_per_atom": 0, "magnetic_order": "none"}, "notes_on_the_results": {"notes": ["Relaxing forms new Ca–N bonds of 2.28 Å in place of severed ones.", "It moves Ca atoms by up to 1.7 Å, so the values are of a face that has rearranged, and may no longer end as it was cut.", "The surface energy isn't converged with thickness: a thinner slab gives 1.68 J/m².", "HSE06 was run on a mesh that is coarse for a slab with no gap, so its band edges are less sure.", "The surface stress isn't converged with thickness: a thinner slab gives 0.2 N/m.", "Another cut of this face gives 1.51 J/m²."]}, "run_times": {"this_property": ["The learned potential PET-OMat, first guess at the structure, which DFT may not use (18 atoms): 11 s on 4 vCPUs (AMD EPYC).", "The learned potential PET-OMat, screening and relaxations of candidate slabs, 3 runs (at most 128 atoms): from 70 s (1 face) to 10 min (19 faces) on 16 vCPUs, summing to 13 min.", "r²SCAN relaxation in a fixed cell (54 atoms, 6 k-points, cell with vacuum, 6 steps): 4 s on one H100 GPU.", "r²SCAN relaxation in a fixed cell, 9 runs (cell with vacuum): from 66 s (90 atoms, 6 k-points, 5 steps) to 12 min (162 atoms, 12 k-points, 6 steps) on 16 vCPUs (Intel Xeon), summing to 46 min.", "r²SCAN single point, 2 runs: 33 s (18 atoms, 40 k-points) and 47 s (54 atoms, 8 k-points, cell with vacuum) on 4 vCPUs.", "r²SCAN single point, 13 runs: from 14 s (18 atoms, 120 k-points) to 12 min (162 atoms, 24 k-points, cell with vacuum) on 16 vCPUs (Intel Xeon), summing to 55 min.", "r²SCAN single point with band energies, 4 runs (cell with vacuum): from 2.1 min (90 atoms, 8 k-points, bands at 17 k-points) to 24 min (162 atoms, 24 k-points, bands at 14 k-points) on 16 vCPUs (Intel Xeon), summing to 49 min.", "r²SCAN single point with band energies, 2 runs (18 atoms, bands at 1 k-point): 13 s (24 k-points) and 38 s (40 k-points) on 4 vCPUs (Intel Xeon).", "HSE06 single point with band energies (18 atoms, 40 k-points, bands at 1 k-point): 31 s on 16 vCPUs (Intel Xeon).", "HSE06 single point, 3 runs (cell with vacuum): from 1.7 min (54 atoms, 4 k-points) to 20 min (108 atoms, 4 k-points) on 16 vCPUs (Intel Xeon), summing to 29 min.", "Together these used 51 vCPU-hours and 4 s of an H100.", "These runs were for 4 cuts of its faces together."]}}